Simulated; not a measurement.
{"formula": "MnPt5Zn2", "space_group": "I4/mmm", "property": "magnetocrystalline anisotropy and orbital moments", "method": {"name": "r²SCAN with spin–orbit coupling, in the projected form, by second variation, summed by tetrahedra", "program": "dft", "known_error": "On 20 ferromagnetic metals in our tests, given their measured structures and orders, it had the measured easy direction for 16 and the anisotropy constant within a factor of two for 10, but another order can reverse its sign. r²SCAN has no unique form for spins that can tilt. On 60 random magnets with small cells, in the DFT code but with smearing, older PAW data and coarser k-meshes, the spin–orbit part in its multicollinear form, which we trust less, differed from the projected form's by a median of 21%, and had the other sign for 6. In the projected form, second variation came within 10% of self-consistent runs for 56 of the 58 of those that had both."}, "notes": ["With so heavy an element, second variation can be a third off a self-consistent result.", "The anisotropy is for 0 K, and includes the dipolar energy. We haven't tested the orbital moments against measurements.", "An element's sites are numbered as they come in the structure.", "The remaining notes are on the crystal's structure and ground state.", "r²SCAN can give a metal moments that are too large, or that the real one lacks, and can choose the wrong order."], "values": {"anisotropy_constant_MJ_per_m3": -1.08, "anisotropy_energy_meV_per_magnetic_atom": -0.79, "easy_plane_at_right_angles_to": "c", "direction_is_clear_of_the_k_point_error": true, "orbital_moments_μB": {"spins along c": {"Mn": 0.029, "Pt1": -0.019, "Pt2": 0.018}, "spins along a": {"Mn": 0.026, "Pt1": 0.018, "Pt2": 0.011}}}, "structure": {"cell": {"a": 3.988, "c": 14.707}, "sites": [["Mn", "2a", 0, 0, 0], ["Pt", "2b", 0, 0, 0.5], ["Pt", "8g", 0, 0.5, 0.132], ["Zn", "4e", 0, 0, 0.2498]], "relaxed_in": "r²SCAN", "starting_structure": "a calculated one from the Alexandria database"}, "ground_state": {"method": "r²SCAN", "program": "dft", "energy_above_hull_meV_per_atom": 32, "magnetic_order": "antiferromagnetic"}, "notes_on_the_results": {"notes": ["In the calculated order, spins are parallel out to 5.64 Å, and opposed in all of the Mn–Mn pairs at 7.88 Å and in none at 7.98 Å. The real crystal's pattern can be another.", "Spin–orbit coupling is added to the collinear state by second variation. In r²SCAN the spin moments within atomic spheres are Mn ±4.15, Pt1 ±0.17, Pt2 ±0.09 μB.", "The spins lie in the plane at right angles to c. Along c they cost 0.79 meV per magnetic atom more, so K = −1.08 MJ/m³, to within about 0.23 from the k-points and how they are summed.", "In meV per magnetic atom, the energy along a less that along c is made of −0.335 from spin–orbit coupling in second variation with smearing, −0.336 from removing the smearing and −0.117 from the dipolar fields between the atoms (without a sample's shape). Half the change in each element's spin–orbit energy is Mn −0.127, Pt −0.058, Zn −0.016. That splits what two elements cause together equally between them, and would add up to the first part if second order were exact. Here the shares add up to −0.201, which is far from it, so they are at best a rough guide to which element causes the anisotropy.", "Orbital moments are means over a site's atoms, projected on orthogonalised (Löwdin) atomic orbitals, in second variation, and positive where parallel to the atom's spin.", "The dipolar part is summed over the spin density of the run without spin–orbit coupling. It leaves out each atom's field on itself, taking an atom to be all the points that lie nearest to it.", "In its projected form, r²SCAN sees the spin density only along the direction that is being tested, so a tilt of the spins away from that direction has no exchange field.", "The finest k-mesh has 5,400 points. The directions' energies are summed on it by tetrahedra, which have no smearing but converge more slowly with the k-mesh. The density, the spin and orbital moments and the elements' shares have a Gaussian smearing of 0.1 eV. The PAW data and the cutoff, of 627 eV, are the defaults of the DFT code."]}, "run_times": {"this_property": ["r²SCAN single point (16 atoms, 200 k-points, spin-polarised): 42 s on 8 vCPUs (Intel Xeon).", "NumPy and SciPy, dipolar sum over the spin density: 12 s on 8 vCPUs (Intel Xeon).", "r²SCAN single point with force-theorem magnetic anisotropy, continued from the converged state, 2 runs (16 atoms, 200 k-points, spin-polarised): 9.5 min (1,600-point k-mesh for the non-self-consistent bands) and 22 min (5,400-point k-mesh for the non-self-consistent bands) on 8 vCPUs (Intel Xeon).", "Together these used 4.3 vCPU-hours."]}}